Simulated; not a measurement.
{"formula": "Sc2Cr4Ni3C3", "space_group": "C2/c", "property": "plasma frequency and Fermi velocity", "method": {"name": "r²SCAN", "program": "The DFT code and BoltzTraP2 26.3.1", "known_error": "In our tests on 28 metals, its plasma frequencies missed the measured ones by 13% in the median and were mostly too high, most of all in the magnets Fe and FeSn, at 1.7 and 2.6 times the measured."}, "notes": ["BoltzTraP2 interpolated the bands from 1587 irreducible k-points. The sums over the Fermi surface are at 300 K, without spin–orbit coupling. The plasma frequency is Drude's, unscreened. All electrons are taken to have one mean free path λ, which isn't calculated. Correlations that make electrons heavier are left out.", "These are the figures of the magnetic order that is given, and can change much with that order.", "The remaining notes are on the crystal's structure and ground state.", "r²SCAN puts the magnetic metals Cr, Fe and Co too low in energy beside many of their compounds, so one that has been made can seem unstable, most of all where that element is among its competing phases.", "r²SCAN can give a metal moments that are too large, or that the real one lacks, and can choose the wrong order."], "structure": {"cell": {"a": 8.754, "b": 5.068, "c": 12.722, "beta": 103.89}, "sites": [["Sc", "8f", 0.0375, 0.0812, 0.8759], ["Cr", "8f", 0.111, 0.4058, 0.081], ["Cr", "8f", 0.228, 0.4208, 0.419], ["Ni", "4e", 0, 0.4182, 0.25], ["Ni", "8f", 0.2494, 0.1654, 0.2502], ["C", "4c", 0.25, 0.25, 0], ["C", "8f", 0.0869, 0.261, 0.4997]], "relaxed_in": "r²SCAN", "starting_structure": "a calculated one from the Open Quantum Materials Database"}, "values": {"plasma_frequency_eV": 1.95, "rms_fermi_velocity_1e5_m_per_s": 1.63, "resistivity_times_mean_free_path_1e-16_ohm_m2": 23.0, "lowest_plasma_frequency_eV": 1.36, "highest_plasma_frequency_eV": 2.25, "resistivity_times_mean_free_path_along_best_axis_1e-16_ohm_m2": 18.5, "resistivity_times_mean_free_path_along_worst_axis_1e-16_ohm_m2": 39.9, "spin_polarisation_of_current_percent": -28}, "ground_state": {"method": "r²SCAN", "program": "dft", "energy_above_hull_meV_per_atom": 16, "magnetic_order": "ferromagnetic"}, "notes_on_the_results": {"notes": ["The plasma frequency is 2.25 eV at 4° from a, 2.12 along b and 1.36 at 4° from the normal to the ab plane, with a root mean square of 1.95.", "The resistivity times λ is 18.5 × 10⁻¹⁶ Ω m² at 4° from a, 19.6 along b and 39.9 at 4° from the normal to the ab plane, with a harmonic mean of 23.0.", "The mean plasma frequency is 1.17 eV for the majority spin and 1.56 eV for the minority spin, which add in squares. In these sums the two spins have 0.35 and 0.27 states per eV and atom, with root-mean-square velocities of 1.30 and 1.98 × 10⁵ m/s. With one relaxation time, the current's spin polarisation is 28%, in favour of the minority spin."]}, "run_times": {"this_property": ["r²SCAN single point with band energies, 17 runs (24 atoms, 360 k-points, spin-polarised): from 2.0 min (bands at 160 k-points) to 4.0 min (bands at 265 k-points) on 16 vCPUs (Intel Xeon), summing to 52 min.", "BoltzTraP2, band interpolation and Boltzmann transport, 4 runs (24 atoms, 23 bands): from 5 s (86 irreducible k-points) to 14 s (1,587 irreducible k-points) on 4 vCPUs (AMD EPYC), summing to 30 s.", "Together these used 14 vCPU-hours."]}}